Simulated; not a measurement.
{"formula": "RbAlSiO4", "space_group": "P6_3", "property": "effective masses", "method": {"name": "r²SCAN without spin–orbit coupling or phonons, as the bare bands' conductivity masses, averaged over each edge's carriers at 300 K", "program": "The DFT code and BoltzTraP2 26.3.1", "known_error": "We have no test on bands as narrow as its holes', whose masses depend strongly on the functional, and whose real carriers often hop as small polarons, while in our tests the electrons' masses of 12 semiconductors were 8% off HSE06's."}, "notes": ["A carrier's mass is the harmonic mean over directions.", "The distance to the next band is the least at one k-point, among the states within 0.1 eV of the edge.", "Coordinates of k are in the reciprocal axes of the conventional cell.", "The remaining notes are on the crystal's structure and ground state.", "The gap in r²SCAN is typically 20 to 30% too narrow, by our tests."], "structure": {"cell": {"a": 5.266, "c": 8.813}, "sites": [["Rb", "2a", 0, 0, 0], ["Al", "2b", "1/3", "2/3", 0.1913], ["Si", "2b", "1/3", "2/3", 0.8098], ["O", "2b", "1/3", "2/3", 0.9937], ["O", "6c", 0.0141, 0.6021, 0.7515]], "relaxed_in": "r²SCAN", "starting_structure": "a calculated one from the Open Quantum Materials Database"}, "values": {"electron_mass_mₑ": 0.48, "electron_masses_by_direction_mₑ": {"in the ab plane": 0.47, "along c": 0.49}, "electron_density_of_states_mass_mₑ": 0.47, "effective_density_of_conduction_states_at_300_K_per_cm3": 8.2e+18, "conduction_bottom_at": "Γ", "distance_to_the_next_conduction_band_eV": 1.93, "hole_mass_mₑ": 3.4, "hole_masses_by_direction_mₑ": {"in the ab plane": 8.7, "along c": 1.6}, "hole_density_of_states_mass_mₑ": 6.0, "effective_density_of_valence_states_at_300_K_per_cm3": 3.6e+20, "valence_top_at": "near k = (0, 0, 0.2)", "distance_to_the_next_valence_band_eV": 0.0}, "ground_state": {"method": "r²SCAN", "program": "dft", "energy_above_hull_meV_per_atom": 0, "magnetic_order": "none"}, "run_times": {"this_property": ["r²SCAN single point with band energies, 2 runs (14 atoms, 75 k-points): 8 s (bands at 1 k-point) and 18 s (bands at 36 k-points) on 4 vCPUs (Intel Xeon).", "r²SCAN single point with band energies, 5 runs (14 atoms, 75 k-points): from 6 s (bands at 247 k-points) to 15 s (bands at 320 k-points) on 16 vCPUs, summing to 55 s.", "BoltzTraP2, band interpolation and Boltzmann transport (14 atoms, 4 bands, 745 irreducible k-points): 52 s on 4 vCPUs (AMD EPYC).", "Together these used 20 vCPU-minutes."]}}